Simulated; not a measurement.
{"material": "amorphous Si₆₃B₂₁Mg₁₆ oxynitride with 22% N", "nominal_atomic_percent": {"B": 8.19, "Mg": 6.24, "N": 13.42, "O": 47.57, "Si": 24.58}, "how_its_cells_were_made": "The learned potential PET-MAD-S 1.6 cooled 6 melts of about 102 atoms (starting temperature 4100 to 4400 K) at 110 to 120 K/ps, with its pressure corrected to DFT's, to 45% of their starting temperature, and then to 300 K in a few ps. VASP, in r²SCAN+rVV10 without spin, then relaxed each glass's atoms and volume at 0 K. Springs kept the hot anions from pairing. So fast a quench leaves more disorder than a real glass has, and the composition may really crystallise or unmix.", "caution": "Some of these results are doubtful; see the notes after them.", "cell": "Number 6 of 6. One cell's values scatter about the glass's.", "atoms_in_the_cell": {"B": 8, "Mg": 6, "N": 14, "O": 49, "Si": 26}, "structure": {"method": "A learned potential's quench, last relaxed in r²SCAN+rVV10 by our DFT code.", "cubic_cell_side_angstrom": 10.807, "positions_angstrom": {"B": [[6.11, 0.93, 10.67], [10.19, 7.6, 7.55], [6.13, 9.38, 0.39], [4.23, 5.37, 3.4], [10.44, 10.04, 6.61], [9.23, 1.2, 5.89], [9.35, 3.25, 1.46], [9.45, 3.38, 6.91]], "Mg": [[10.79, 8.2, 3.16], [8.2, 3.64, 4.31], [4.31, 6.87, 1.13], [9.3, 6.21, 5.23], [1.65, 10.69, 3.25], [1.23, 2.58, 5.92]], "N": [[2.8, 5.17, 3.04], [0.55, 10.61, 7.54], [9.54, 0.76, 9.25], [6.84, 9.92, 5.28], [0.2, 6.56, 6.78], [3.33, 0.88, 2.39], [9.43, 10.62, 5.81], [5.21, 5.72, 2.49], [2.15, 8.52, 7.25], [10.09, 2.05, 6.69], [4.58, 7.9, 5.94], [10.67, 5.25, 9.39], [9.14, 3.15, 0.12], [9.54, 3.17, 2.78]], "O": [[1.08, 2.15, 8.89], [3.66, 3.38, 1.2], [10.73, 8.18, 8.73], [3.49, 1.22, 5.07], [1.0, 9.52, 1.86], [7.96, 5.33, 9.61], [0.67, 1.47, 4.07], [3.34, 3.8, 9.23], [9.07, 3.54, 8.21], [0.93, 3.93, 4.45], [2.1, 6.09, 8.71], [5.83, 1.27, 3.86], [8.41, 7.74, 10.26], [8.82, 7.17, 7.64], [3.25, 1.87, 7.58], [8.76, 0.53, 0.99], [3.13, 1.47, 10.35], [4.43, 6.14, 9.9], [10.45, 8.66, 6.47], [5.73, 1.48, 6.44], [4.48, 9.84, 4.03], [2.35, 6.36, 5.39], [8.04, 1.71, 5.26], [0.22, 6.3, 3.79], [9.17, 4.23, 5.91], [5.4, 1.56, 0.81], [4.22, 10.33, 6.95], [1.3, 4.09, 7.13], [9.02, 8.1, 4.48], [1.75, 9.66, 9.94], [9.31, 8.61, 1.66], [1.29, 8.72, 4.58], [6.48, 7.16, 8.52], [7.62, 5.47, 4.1], [7.54, 6.67, 1.76], [0.88, 7.53, 0.22], [4.56, 5.28, 4.78], [1.74, 5.15, 0.55], [8.63, 10.41, 3.35], [5.86, 10.4, 10.35], [9.9, 6.01, 0.95], [3.22, 8.37, 1.01], [4.29, 8.52, 8.68], [4.19, 5.57, 7.32], [5.7, 8.09, 0.09], [6.26, 7.76, 3.82], [7.11, 1.6, 10.05], [6.88, 9.55, 1.51], [1.24, 3.1, 1.98]], "Si": [[9.24, 4.33, 9.59], [4.0, 6.28, 5.88], [3.79, 8.81, 7.18], [8.78, 7.21, 0.94], [2.67, 2.32, 9.05], [8.68, 1.43, 10.42], [0.47, 6.02, 10.81], [0.83, 5.39, 7.9], [1.53, 5.47, 4.16], [0.34, 2.83, 3.3], [8.48, 9.58, 4.76], [1.18, 7.86, 5.97], [10.68, 1.23, 8.24], [6.67, 6.33, 3.1], [5.54, 8.83, 4.77], [3.5, 5.32, 8.78], [4.31, 0.64, 3.69], [5.23, 7.52, 9.44], [6.62, 0.83, 5.23], [8.41, 10.01, 1.82], [1.77, 8.84, 0.6], [7.99, 6.84, 8.98], [4.17, 1.05, 6.55], [1.13, 9.25, 8.5], [3.8, 1.75, 1.03], [2.38, 4.2, 1.68]]}}, "density": {"method": "The volume that VASP's r²SCAN+rVV10 gave after the learned potential's quench.", "known_error": "It was 4% from the measured density (root mean square) in 45 oxide glasses and dense films.", "g_per_cm3": 2.56}, "thermal_conductivity": {"method": "Calculated by the harmonic theory of Allen and Feldman, in r²SCAN+rVV10 without spin, by our plane-wave PAW DFT code. That relaxed the cell's atoms again at its volume, to 0.003 eV/Å, and found its force constants by perturbation theory, at 500 eV and Γ. They were interpolated to 4×4×4 wavevectors, with the long-ranged forces of the Born charges. A mode's diffusivity sums its couplings to the others by the heat flux, and we gave that sum's delta function a Gaussian's standard deviation of 1.6 meV, which is four spacings of the lower half of the modes. The modes have Bose–Einstein statistics, and the structure is frozen at every temperature. Anharmonicity, the long free paths of sound waves, any electrons' heat and a film's interfaces are left out.", "known_error": "It usually reads low, and it failed its check on films. For about 55 bulk oxide glasses at room temperature, it gave a median 0.8 of the measured value, and 0.65 to 1.1 for eight in ten. About a quarter of those were measured as diffusivities, which we multiplied by our own heat capacities. For 19 oxide and nitride films the median was 0.8 too, but that range was 0.5 to 1.6, and it predicted the changes between one laboratory's films no better than assuming none. In–Zn and In–Ga–Zn oxides read 0.45 to 0.75, and no oxide of Hf or Zr could be checked. Other temperatures are nearly unchecked, and the cold values can be much lower still, as Si₃N₄'s was at 100 K.", "at_300_k_w_per_m_k": 0.985, "along_x_y_and_z_at_300_k_w_per_m_k": [0.946, 0.912, 1.1], "by_temperature_w_per_m_k": {"100 K": 0.451, "150 K": 0.652, "200 K": 0.797, "250 K": 0.904, "300 K": 0.985, "400 K": 1.1, "500 K": 1.17, "600 K": 1.21}}, "dielectric_response": {"method": "Perturbation theory in r²SCAN+rVV10 by our DFT code, on a shifted 2×2×2 mesh, with the ions' part from the harmonic modes at Γ. One soft mode can dominate that part in a cell.", "known_error": "These weren't themselves checked against measurements. In 356 oxide cells both constants were a median 2% above those of a method in VASP, whose static constant erred by about 25% against measured oxides. That one was 1.6 to 1.8 times too high for five of nine films with much La or Zr, and only 0.4 to 0.6 of the four highest measured constants, those of Nb₂O₅, SrTa₂O₆, LaLuO₃ and a bismuth borate.", "electronic_dielectric_constant": 2.67, "static_dielectric_constant": 6.04, "mean_born_charges_e": {"B": 2.04, "Mg": 2.12, "N": -2.02, "O": -1.73, "Si": 3.23}}, "notes_on_the_results": {"caution": ["In this cell, as last relaxed in r²SCAN+rVV10 by our DFT code, boron has only two neighbours within 2 Å at 1 of 8 sites. The learned potential's fast quench often leaves such atoms, which a real glass needn't have. In r²SCAN+rVV10, cells with them typically have a harmonic mode at 1,800 to 2,100 cm⁻¹, which cells without them lack."]}, "run_times": ["r²SCAN+rVV10 relaxation, perturbation theory with a field and Allen–Feldman sums in our DFT code (103 atoms): 390 s on 16 vCPUs (AMD EPYC)."]}